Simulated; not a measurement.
{"step": "SiCH3* → CH3* + Si*", "face": "NiSi(111)", "about": "Part of a network of reactions for the thermal atomic layer deposition of NiSi on itself. The slab was cut from the crystal at rev-vdW-DF2's lattice (a = 5.156, b = 3.364, c = 5.600 Å), and is 8.2 Å thick, with its lowest 57% of atoms held and Ni and Si outermost. In rev-vdW-DF2 it had the lowest surface energy, by only 1 to 3%, of 39 endings of 9 low-index faces that aren't polar, each in its smallest cell, at chemical potentials midway between those of the film's equilibria with its two neighbouring solids. In rev-vdW-DF2's tests of this slab with Cl, CO and an adatom, a finer k-mesh than the energies' moved an energy of adsorption by up to 0.01 eV (0.8%), a wider cell (where the site was the same) by 0.009 eV (0.7%), and more held layers by 0.03 eV (2.3%), where the percentages are of those energies' mean size.", "method": "Plane-wave PAW DFT in our DFT code. rev-vdW-DF2 made the structures and vibrations, from starts that learned potentials proposed, and r²SCAN+rVV10, optB88-vdW and RPBE are single points on those structures. optB88-vdW is close kin to rev-vdW-DF2, so their agreement shows little, and RPBE has no dispersion, so it binds large fragments too weakly. A star marks what is adsorbed. Each fragment is alone in its cell on a clean face, where a film that grows is crowded and rough. Energies are electronic, with no zero-point energy unless they say so. The slab is Ni42Si48, with its lowest 51 atoms held, in a cell of 1.16 nm² by 25 Å, with a dipole correction. Its k-mesh is 2×2 shifted for structures and 3×3 shifted for energies, which are extrapolated from a Gaussian smearing of 0.2 eV. Each energy had a search for lower electronic states. rev-vdW-DF2's also tested for a magnet, and the other methods have spin only where it found one. Wavenumbers are with the slab held still, so by the reduced mass the stretch of a bond to one of its atoms is too low, by up to about half where that atom is much the lighter. Reactants and products are each at their lowest found, and apart, from runs that aren't among those timed here. Atoms count as bonded within 1.22 times the sum of their covalent radii plus 0.1 Å, and hollows of different stacking aren't told apart.", "search": "The learned potential PET-MAD began 18 scans and 40 guesses with the bonds half made, and refined the lowest, which it also tried at 24 other places. Another learned potential climbed from 32 copies of the lowest tops. DFT tried 2 of the lowest paths, and a lower one may exist. Moves between sites and conformers are taken to be faster than the step. One calculator jumped between all these structures, which is the likely cause of any warning on its trajectory's energy.", "known_errors": ["Against 15 barriers of small molecules on Ru, Rh, Ir and NiAl, derived from measurements (three are those of functionals that match molecular beams, one of them RPBE), the mean absolute error was 0.41 eV (46% of the mean size) in rev-vdW-DF2, 0.50 (55%) in r²SCAN+rVV10, 0.35 (39%) in optB88-vdW and 0.16 (18%) in RPBE. On average rev-vdW-DF2 put the 7 from the gas 0.56 eV (77%) too low, the 5 splittings on the surface 0.29 eV (31%) too low and the 3 recombinations 0.28 eV (22%) too high. In rev-vdW-DF2, 29 differences between them of over 0.2 eV (0.87 on average) were 58% off, and 86% had the right sign. So rev-vdW-DF2 missed our pass mark (0.2 eV and 25%, with differences under 50% off and 85% right in sign). RPBE met it. Trends between faces are barely tested. No measured case had a halogen, a precursor or a large ligand, or was on Mo or a silicide.", "A random 162 steps were searched again on PET-MAD alone, about three times as hard and from another seed. In rev-vdW-DF2 its top was over 0.1 eV lower (about 14% of a typical barrier) in 24, and that much higher in 11. Only 10 of the lower ones were converged saddles that lead to the products, and those were at most 0.5 eV lower.", "As a test of the program alone, VASP made r²SCAN+rVV10 single points on the same structures for 1099 steps of smaller fragments without spin. Its barriers differed from our DFT code's by a mean 0.004 eV (0.6% of their mean size), and by at most 0.03."], "outcome": "The top is a saddle that was converged on DFT's forces, with a negative curvature along its mode. DFT relaxations from its two sides gave the structures before and after it. Those could stop at 0.05 eV/Å, so either may be a shelf and no true minimum.", "top_above_the_reactants_eV": {"rev-vdW-DF2": 1.18, "r²SCAN+rVV10": 1.14, "optB88-vdW": 1.29, "RPBE": 1.28, "range": "0.15 eV, 12% of their mean size (0.15 eV without RPBE)"}, "reaction_energy_eV": {"rev-vdW-DF2": -0.27, "r²SCAN+rVV10": -0.33, "optB88-vdW": -0.27, "RPBE": -0.22, "range": "0.11 eV, 40% of their mean size (0.06 eV without RPBE)", "signs": "agree"}, "rates": {"about": "By transition-state theory, at kT/h over the highest in free energy of the top and the two sides, with no tunnelling, diffusion or count of equivalent paths. Where two fragments meet, a constant is per site, and is to be multiplied by both coverages. The adsorbate's atoms vibrate harmonically on a rigid slab, with imaginary modes and those under 50 cm⁻¹ raised to that, which understates the entropy of what is loosely bound.", "°C": [200, 300, 400], "forward": {"rev-vdW-DF2_zero_point_change_to_the_top_eV": -0.04, "rev-vdW-DF2_prefactor_over_the_top_at_300_°C_per_s": "1.4e+12", "log10_rate_constant_per_s": {"rev-vdW-DF2": [0.0, 2.1, 3.6], "r²SCAN+rVV10": [0.4, 2.5, 3.9], "optB88-vdW": [-1.2, 1.2, 2.8], "RPBE": [-1.1, 1.2, 2.9], "range": [1.6, 1.3, 1.1], "range_without_RPBE": [1.6, 1.3, 1.1]}}, "backward": {"rev-vdW-DF2_zero_point_change_to_the_top_eV": -0.03, "rev-vdW-DF2_prefactor_over_the_top_at_300_°C_per_s": "1.6e+12", "log10_rate_constant_per_s": {"rev-vdW-DF2": [-3.0, -0.3, 1.6], "r²SCAN+rVV10": [-3.1, -0.4, 1.5], "optB88-vdW": [-4.1, -1.2, 0.8], "RPBE": [-3.5, -0.7, 1.2], "range": [1.1, 0.9, 0.8], "range_without_RPBE": [1.1, 0.9, 0.8]}}}, "in_rev-vdW-DF2": {"apart": {"SiCH3*": "Si to 2 Ni and 3 Si", "CH3*": "C to 1 Si", "Si*": "Si to 2 Ni and 3 Si"}, "along_the_path": {"before": {"eV_against_the_top_on_the_structures_mesh": -1.18, "parting_C1–Si5_Å": 1.89, "bonded": "Si to 2 Ni and 3 Si"}, "top": {"eV_against_the_top_on_the_structures_mesh": 0.0, "parting_C1–Si5_Å": 2.24, "bonded": "C to 1 Si; Si to 3 Ni and 3 Si"}, "after": {"eV_against_the_top_on_the_structures_mesh": -0.65, "parting_C1–Si5_Å": 3.2, "bonded": "C to 1 Si; Si to 2 Ni and 3 Si"}}, "at_the_top": {"bonds_to_the_slab_Å": {"C1–Si(s)": [2.12], "Si5–Si(s)": [2.29, 2.37, 2.44], "Si5–Ni(s)": [2.31, 2.4, 2.49]}, "own_bonds_Å": {"C1–H2": 1.11, "C1–H3": 1.1, "C1–H4": 1.11, "C1–Si5": 2.24}, "bader_charge_e": -0.38, "bader_charges_e": {"C1": -0.72, "H2": 0.07, "H3": 0.05, "H4": 0.05, "Si5": 0.17}, "work_function_eV": {"clean": 4.92, "with_it": 4.41}, "d_band_centre_of_the_bonded_atoms_when_clean_eV": -2.14, "largest_move_of_a_slab_atom_Å": 0.52, "wavenumbers_cm-1": "240i 148 164 190 312 379 383 568 713 1195 1354 1375 2868 2902 3044", "structure_Å": "C1 0.00 0.00 1.89; H2 1.00 0.28 2.29; H3 -0.34 -0.92 2.38; H4 -0.62 0.86 2.24; Si5 -1.36 0.25 0.13; Si(s) 0.99 -0.40 0.06; Ni(s) -0.46 -1.30 -1.60; Ni(s) 0.01 1.32 -1.39; Si(s) -2.04 2.35 -0.73; Si(s) -2.45 -1.75 -0.15; Ni(s) -3.73 0.53 -0.21"}}, "run_times": ["a search for a fragment's poses with the learned potential PET-MAD (95 atoms): 245 s on 16 vCPUs (AMD EPYC).", "a search for a step's saddles with the learned potential PET-MAD (95 atoms): 1,609 s on 16 vCPUs (AMD EPYC).", "rev-vdW-DF2 search for a saddle and its ends in our DFT code, with the learned potential PET-MAD choosing the steps (95 atoms): 672 s on 16 vCPUs (AMD EPYC).", "rev-vdW-DF2 relaxation of a slab in our DFT code (90 atoms): 40 s on 16 vCPUs (AMD EPYC).", "rev-vdW-DF2 single point on a slab in our DFT code, with a search for lower electronic states, 3 runs (90 to 95 atoms): 27 to 315 s each on 16 vCPUs (AMD EPYC).", "r²SCAN+rVV10 single point on a slab in our DFT code, with a search for lower electronic states, 2 runs (90 to 95 atoms): 126 to 181 s each on 16 vCPUs (AMD EPYC).", "optB88-vdW single point on a slab in our DFT code, with a search for lower electronic states, 2 runs (90 to 95 atoms): 44 to 86 s each on 16 vCPUs (AMD EPYC).", "RPBE single point on a slab in our DFT code, with a search for lower electronic states, 2 runs (90 to 95 atoms): 29 to 47 s each on 16 vCPUs (AMD EPYC).", "searches for saddles and their ends with a learned potential, and not DFT (95 atoms): 23 s on one shared H100.", "rev-vdW-DF2 force constants of an adsorbate by finite differences in our DFT code (95 atoms): 600 s on 16 vCPUs (AMD EPYC)."]}